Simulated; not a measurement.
{"formula": "V3B2", "space_group": "P4/mbm", "property": "vacancy", "of": {"defect": "B vacancy", "charge": 0}, "method": {"name": "r²SCAN supercell, relaxed in a fixed cell", "program": "dft", "known_error": "In 25 pure metals the vacancy's energy was 0.3 eV from the measured one on average and up to 1.1 eV off; no alloy or metallic compound was checked, and of magnetic compounds only two oxides, whose O vacancies were 0.3 and 0.9 eV too high."}, "notes": ["It is in a supercell of 80 atoms that repeats every 10.1 Å.", "In the compound the chemical potential of B is at most its element's, and wherever it is lower, the vacancy costs less by as much."], "values": {"formation_energy_with_its_atom_put_in_its_element_eV": 3.57, "the_same_with_no_atom_moved_eV": 3.71, "element_as": "α-rhombohedral B (space group R-3m)", "change_of_net_moment_muB": 0.0}, "structure": {"cell": {"a": 5.701, "c": 3.007}, "sites": [["V", "2a", 0, 0, 0], ["V", "4h", 0.1783, 0.6783, 0.5], ["B", "4g", 0.3892, 0.8892, 0]], "relaxed_in": "r²SCAN", "starting_structure": "a measured one from the Crystallography Open Database"}, "ground_state": {"method": "r²SCAN", "program": "dft", "energy_above_hull_meV_per_atom": 0, "magnetic_order": "none"}, "notes_on_the_results": {"notes": ["Relaxing moves the nearest atom, B, by 0.05 Å outwards.", "A learned potential (PET-OMat) gave DFT its first guess, and found no other low minimum by pushing the atoms around this vacancy."]}, "run_times": {"this_property": ["The learned potential PET-OMat, relaxations of a supercell with a vacancy (79 atoms, 1 defect position): 24 s on 16 vCPUs (AMD EPYC).", "r²SCAN relaxation in a fixed cell, 2 runs (3×3×3 k-mesh): 2.4 min (79 atoms, 3 steps) and 3.9 min (80 atoms, 4 steps) on 16 vCPUs (AMD EPYC).", "r²SCAN single point, 4 runs (79 atoms): from 60 s (3×3×3 k-mesh) to 5.1 min (192 k-points) on 16 vCPUs (AMD EPYC), summing to 13 min.", "r²SCAN single point, 2 runs (10 atoms): 3 s (216 k-points) and 10 s (1,536 k-points) on 4 vCPUs (AMD EPYC).", "Together these used 5.2 vCPU-hours.", "Its runs, timed or not, include those on the perfect crystal, but not any shared ones behind its element's energy."]}}